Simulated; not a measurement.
{"formula": "YICl", "space_group": "C2/m", "property": "refractive index and optical absorption", "method": {"name": "r²SCAN+rVV10 by independent particles, moved to HSE06's gap, without excitons, local fields, phonons or spin–orbit coupling", "program": "dft", "known_error": "We have no test on magnets, and in our tests on 54 other crystals with direct gaps over 1.2 eV, it missed the refractive index measured below the gap by 3% on average."}, "notes": ["In a magnet one shift for all transitions is crude, and those within an ion's own shell, which colour many such crystals, are missing. Local fields would lower the index and the absorption most for light polarised perpendicular to its layers. In our tests on four layered semiconductors, that index less the one within the layers was 0.2 to 0.6 too high, so a large birefringence may be half the real one, and a small one many times too small or of the wrong sign. If p, d or f levels of I form a band edge, spin–orbit coupling mixes them, which can brighten a weak or forbidden transition, though not one that parity forbids, and can shrink the spread between polarisations.", "The onsets share the error of HSE06's gap. We have no test on such magnets, and in our tests on 44 magnetic insulators of 3d metals HSE06 missed the measured gap by 0.7 eV on average.", "The remaining notes are on the crystal's structure and ground state.", "Without a U, the gap in r²SCAN+rVV10 of a compound with moments on an open d shell can be several times too narrow.", "r²SCAN+rVV10 can choose the wrong magnetic order, or give one to a crystal that really has none."], "caution": "Some of these results are doubtful; see the notes after them.", "structure": {"cell": {"a": 14.792, "b": 3.928, "c": 6.766, "beta": 106.86}, "sites": [["Y", "4i", 0.249, 0, 0.2833], ["I", "4i", 0.4101, 0, 0.6954], ["Cl", "4i", 0.154, 0, 0.8591]], "relaxed_in": "r²SCAN+rVV10", "starting_structure": "a calculated one from the Alexandria database"}, "values": {"refractive_index_at_long_wavelengths": 2.5, "electronic_permittivity": 6.27, "refractive_index_at_589_nm": 2.41, "refractive_index_at_589_nm_by_polarisation": {"along b": 1.28, "nearly perpendicular to the bc plane": 2.13, "at 6° from c": 3.5}, "birefringence_at_long_wavelengths": 0.72, "birefringence_at_589_nm": 2.227, "abbe_number": null, "onset_of_direct_absorption_at_1_per_μm_eV": 1.35, "onset_above_band_gap_eV": 0.32, "onset_of_direct_absorption_at_10_per_μm_eV": 1.43, "direct_absorption_at_589_nm_per_μm": 18, "efficiency_of_an_ideal_solar_cell_0.5_μm_thick_by_direct_absorption_percent": 24.8}, "ground_state": {"method": "r²SCAN+rVV10", "program": "dft", "energy_above_hull_meV_per_atom": 44, "magnetic_order": "antiferromagnetic"}, "notes_on_the_results": {"notes": ["Every transition is moved up by 0.41 eV, which makes the least direct gap 1.16 eV, as in HSE06. The band gap in HSE06 is 1.03 eV, and without phonons nothing is absorbed between the two.", "The transition across r²SCAN+rVV10's least direct gap is forbidden or nearly so: its Kane energy 2|p|²/m is under 0.01 eV. The first transition at that point whose mean Kane energy is 1 eV or more lies 2.57 eV higher.", "Some polarisation reaches 1 per μm at 1.21 eV, and at 1.36 eV all of them do, a spread of 0.15 eV. The first polarisation lies nearly perpendicular to the ab plane and the last at 4° from a, 86° apart. In between, the strongest absorption falls back to 1.2 per μm, at 1.32 eV.", "Up to 8 eV, the mean ε₂, smoothed by 0.1 eV, has peaks of 6.9 at 1.6 eV and 4.7 at 3.3 eV.", "Light of 589 nm lies above the direct gap, so the index there is the real part of a complex one, which we haven't tested and which can change fast with the wavelength. The mean index rises by 0.1589 from 656 to 486 nm, for an Abbe number of 8.7, which doesn't count, since the crystal absorbs at or near those wavelengths.", "Sunlight (AM1.5G) offers 46.6 mA/cm² above the band gap of 1.03 eV, of which a film 500 nm thick on a mirror, with no reflection at its front, absorbs 36.7 by direct transitions. With only the radiative loss of a perfect absorber with that gap, a film's efficiency would be 24.8%.", "The remaining notes are on the crystal's structure and ground state.", "The crystal's relaxation began in space group P-1 with 6 atoms in the primitive cell, and ended within 0.03 Å of the higher symmetry of space group C2/m."]}, "run_times": {"this_property": ["HSE06 single point with band energies (12 atoms, 24 k-points, bands at 6 k-points, spin-polarised): 73 s on 16 vCPUs (Intel Xeon).", "r²SCAN+rVV10 single point with independent-particle optics, 2 runs (12 atoms, 140 k-points, spin-polarised): 57 s (1 k-point for the optics, 40 empty bands) and 44 min (86 empty bands, k·p interpolation between the k-points) on 16 vCPUs (Intel Xeon).", "Together these used 12 vCPU-hours."]}}